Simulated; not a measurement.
{"formula": "Ta4PtSi", "space_group": "P4/mcc", "property": "electric field gradients and quadrupole couplings", "method": {"name": "r²SCAN", "program": "dft", "known_error": "These runs use's own PAW data, which differ from the ground state's."}, "notes": ["The gradients are for atoms at rest. Vzz is the tensor's principal value of largest size. A coupling is the size of eQVzz/h, for the isotope's tabulated quadrupole moment Q (Stone, IAEA, INDC(NDS)-0833, 2021).", "Spin–orbit coupling is left out, which can move the gradients at and beside Ta and Pt. In our tests it moved some heavy elements' by next to nothing, and Bi's in Bi₂Se₃ by over half.", "We haven't compared a gradient at Pt with measurement, so the known error doesn't cover it."], "caution": "Some of these results are doubtful; see the notes after them.", "structure": {"cell": {"a": 6.297, "c": 5.089}, "sites": [["Ta", "8m", 0.1635, 0.3467, 0], ["Pt", "2a", 0, 0, 0.25], ["Si", "2c", 0.5, 0.5, 0.25]], "relaxed_in": "r²SCAN", "starting_structure": "a calculated one from the Alexandria database"}, "values": {"sites": {"Ta": {"Vzz_1e21_V_per_m2": 9.83, "asymmetry": 0.14, "isotope": "181Ta", "quadrupole_coupling_size_MHz": 753, "highest_NQR_line_MHz": 161}, "Pt": {"Vzz_1e21_V_per_m2": -11.5, "asymmetry": 0.0, "Vzz_axis": "along c (towards a neighbouring Pt)"}, "Si": {"Vzz_1e21_V_per_m2": 4.23, "asymmetry": 0.0}}}, "ground_state": {"method": "r²SCAN", "program": "dft", "energy_above_hull_meV_per_atom": 64, "magnetic_order": "none"}, "notes_on_the_results": {"notes": ["By Löwdin's projections in the DFT code, Pt's d orbitals hold 8.69 electrons, and dxy + dx²−y² − (dxz + dyz)/2 − dz² is +0.04, with z along the axis of Vzz. These counts move charge from anions to cations, so they compare only between sites with like neighbours, and to about 0.03 electron. A positive imbalance makes Vzz more positive, but uneven p orbitals, which aren't counted, often outweigh it.", "The gradient at Pt is what is left of large parts that cancel.", "At Ta and Si, a coarser mesh of k-points may change the gradient by up to a quarter, or by 0.04 × 10²¹ V/m² where it is small."]}, "run_times": {"this_property": ["r²SCAN single point with electric field gradients (12 atoms, 882 k-points): 83 s on 4 vCPUs (Intel Xeon).", "r²SCAN single point with electric field gradients on a coarser k-mesh as a check (12 atoms, 432 k-points): 44 s on 4 vCPUs (Intel Xeon).", "r²SCAN single point (12 atoms, 432 k-points): 25 s on 4 vCPUs (AMD EPYC).", "Together these used 10 vCPU-minutes."]}}